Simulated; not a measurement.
{"material": "amorphous Co₄₄Fe₃₆P₂₀", "nominal_atomic_percent": {"Co": 44.0, "Fe": 36.0, "P": 20.0}, "how_its_cells_were_made": "The learned potential PET-OMat-S 1.0 cooled 4 melts of about 100 atoms (starting temperature 1600 to 1700 K) at 17 to 19 K/ps, with its pressure corrected to DFT's, to 45% of their starting temperature, and then to 300 K in a few ps. VASP, in r²SCAN at one k-point, with collinear spin from a ferromagnetic start, then relaxed each glass's atoms and volume at 0 K. So fast a quench leaves more disorder than a real glass has, and the composition may really crystallise or unmix.", "cell": "Number 4 of 4. One cell's values scatter about the glass's.", "atoms_in_the_cell": {"Co": 44, "Fe": 36, "P": 20}, "structure": {"method": "A learned potential's quench, relaxed in r²SCAN by VASP.", "cubic_cell_side_angstrom": 10.431, "positions_angstrom": {"Co": [[3.76, 4.84, 6.86], [0.37, 7.16, 7.56], [9.73, 6.57, 5.03], [10.02, 5.03, 2.67], [4.47, 2.72, 5.96], [5.89, 6.08, 1.96], [3.02, 9.01, 1.0], [0.03, 0.76, 10.06], [5.3, 4.87, 0.05], [6.65, 1.68, 6.92], [3.98, 6.84, 0.72], [3.65, 5.28, 2.65], [5.18, 3.24, 8.43], [4.68, 9.99, 9.75], [6.96, 9.15, 9.58], [6.37, 0.23, 1.03], [7.36, 5.64, 5.83], [9.32, 6.82, 1.08], [9.87, 2.7, 1.19], [7.86, 3.81, 7.44], [4.5, 9.83, 3.16], [7.13, 6.93, 10.41], [7.68, 7.77, 5.01], [1.7, 5.16, 8.56], [3.41, 6.39, 4.99], [1.51, 6.77, 1.49], [9.12, 8.09, 9.34], [0.22, 4.7, 0.36], [10.05, 0.38, 2.16], [8.77, 2.23, 9.02], [8.83, 5.61, 9.15], [4.12, 2.5, 3.47], [10.09, 2.41, 3.7], [5.29, 0.74, 5.1], [2.08, 2.3, 0.29], [7.64, 5.64, 3.53], [7.56, 7.61, 7.59], [1.21, 9.11, 2.8], [7.76, 10.24, 5.75], [5.6, 2.48, 0.5], [10.33, 3.61, 7.46], [1.62, 3.74, 2.38], [7.04, 9.65, 3.28], [9.44, 8.98, 3.96]], "Fe": [[5.13, 7.57, 9.12], [2.67, 1.27, 5.59], [5.49, 7.34, 3.83], [1.87, 1.5, 3.1], [6.05, 3.8, 2.47], [4.18, 0.83, 7.46], [8.02, 4.63, 0.9], [7.06, 2.92, 4.77], [5.42, 7.0, 6.39], [2.29, 10.41, 9.31], [8.46, 9.23, 1.1], [1.34, 7.89, 5.11], [5.18, 4.86, 4.49], [0.49, 8.79, 0.45], [2.65, 3.83, 4.76], [3.88, 8.95, 5.7], [8.97, 1.82, 6.25], [2.51, 2.85, 7.75], [1.51, 5.76, 3.78], [2.81, 7.03, 7.16], [2.42, 7.71, 9.43], [1.8, 9.45, 6.91], [0.41, 0.25, 4.97], [9.62, 8.92, 6.44], [3.9, 0.83, 1.32], [6.01, 9.58, 7.42], [6.36, 5.63, 8.38], [1.26, 5.27, 6.17], [2.59, 4.93, 0.34], [9.39, 4.16, 5.13], [5.54, 8.52, 1.33], [6.47, 1.12, 9.16], [8.48, 10.39, 8.16], [7.84, 1.7, 2.42], [3.24, 7.75, 3.04], [0.52, 1.15, 7.56]], "P": [[0.43, 6.62, 9.81], [7.09, 3.63, 9.55], [0.22, 9.47, 8.56], [10.37, 7.29, 2.98], [5.98, 9.09, 5.16], [8.75, 0.64, 4.03], [2.5, 9.85, 4.32], [3.79, 9.02, 7.98], [3.93, 1.76, 9.54], [5.94, 4.15, 6.52], [0.82, 2.65, 5.67], [8.38, 1.02, 0.4], [3.8, 3.39, 1.42], [0.5, 2.98, 9.42], [5.83, 1.24, 2.94], [3.88, 5.54, 8.94], [1.58, 0.31, 1.16], [7.6, 7.59, 2.5], [9.28, 5.57, 6.98], [8.4, 3.67, 2.97]]}}, "density": {"method": "The volume that VASP's r²SCAN gave after the learned potential's quench.", "known_error": "Against 31 measured amorphous metals it was 3% high on average, and its root-mean-square error in a change was 9%.", "g_per_cm3": 7.64}}